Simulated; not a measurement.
{"formula": "La3NTe3", "space_group": "C2/m", "property": "lattice thermal conductivity", "of": {"temperature_K": 300}, "method": {"name": "harmonic phonons by finite displacements in r²SCAN+rVV10", "program": "Our DFT code for the forces and phonopy 4.13 for the interpolation, with our own scripts for the force constants and sums", "known_error": "In our tests of r²SCAN, 11 of 136 crystals with a measured structure had an imaginary mode, and in 7 crystals whose lowest mode was at 20i to 73i cm⁻¹, VASP's lay within 9 cm⁻¹ of it."}, "notes": ["Wavevectors q are in the reciprocal axes of the conventional cell. After ≡ comes the shortest equivalent one.", "The values leave out spin–orbit coupling.", "The remaining notes are on the crystal's structure and ground state.", "The gap in r²SCAN+rVV10 is typically 20 to 30% too narrow, by our tests."], "caution": "Some of these results are doubtful; see the notes after them.", "values": {"conductivity_W_per_m_K": null}, "structure": {"cell": {"a": 8.797, "b": 13.007, "c": 7.905, "beta": 102.78}, "sites": [["La", "4i", 0.1031, 0, 0.3371], ["La", "8j", 0.2049, 0.3555, 0.2197], ["N", "4i", 0.1691, 0, 0.6508], ["Te", "4g", 0, 0.1633, 0], ["Te", "4h", 0, 0.2525, 0.5], ["Te", "4i", 0.3895, 0, 0.1541]], "relaxed_in": "r²SCAN+rVV10", "starting_structure": "a calculated one from the Alexandria database"}, "ground_state": {"method": "r²SCAN+rVV10", "program": "our DFT code", "energy_above_hull_meV_per_atom": 32, "magnetic_order": "none"}, "notes_on_the_results": {"notes": ["No conductivity was calculated, since the Boltzmann equation needs every phonon to be real.", "There are imaginary modes at 2 of the 6 wavevectors that were calculated. The lowest calculated mode is 11i cm⁻¹ at the zone-boundary point q = (1, 0, 0) ≡ (0, 1, 0). It has 51% of its kinetic energy on La and 49% on Te. Te moves furthest. So the crystal would probably distort at 0 K, unless zero-point motion prevents it. Heat can make such a structure stable, which harmonic phonons can't show."]}, "run_times": {"this_property": ["Our DFT code, r²SCAN+rVV10 single point, 106 runs: from 11 s (14 atoms, 4×4×4 k-mesh) to 52 s (28 atoms, 32 k-points) on 16 vCPUs, summing to 60 min.", "Our DFT code, r²SCAN DFPT permittivity and Born charges with their ground state (14 atoms, 36 k-points, further k-points of its own for the field's response): 47 s on 16 vCPUs (AMD EPYC).", "phonopy, phonon spectrum and thermal properties from given force constants (14 atoms): 6 s on 4 vCPUs (Intel Xeon).", "phonopy, phonon density of states from given force constants (14 atoms): 2 s on 4 vCPUs (Intel Xeon).", "Together these used 16 vCPU-hours."]}}